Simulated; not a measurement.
{"formula": "NaLi2AsS4", "space_group": "I-42m", "property": "spin–orbit splittings at the band edges", "method": {"name": "r²SCAN with spin–orbit coupling", "program": "dft", "known_error": "In our tests on 11 semiconductors with no atom heavier than tellurium, r²SCAN's split-off energies were typically 5% under the measured ones (in Carrier and Wei, arXiv:cond-mat/0403409), while its gaps are usually too narrow, and its spin splittings have had only one test against measurement (Sakano et al., arXiv:1205.3005)."}, "notes": ["The bands, and so the gap, were made self-consistent with spin–orbit coupling, with no atom moved.", "Coordinates of k are in the reciprocal axes of the conventional cell.", "The remaining notes are on the crystal's structure and ground state.", "The gap in r²SCAN is typically 20 to 30% too narrow, by our tests."], "structure": {"cell": {"a": 6.32, "c": 8.416}, "sites": [["Na", "2a", 0, 0, 0], ["Li", "4d", 0, 0.5, 0.25], ["As", "2b", 0, 0, 0.5], ["S", "8i", 0.201, 0.201, 0.3546]], "relaxed_in": "r²SCAN", "starting_structure": "a calculated one from the Alexandria database"}, "values": {"r²SCAN_gap_without_the_coupling_eV": 2.25, "r²SCAN_gap_with_the_coupling_eV": 2.25, "valence_top_at": "near k = (0.08, 0, 1)", "conduction_bottom_at": "zone-boundary point k = (0, 0, 1)", "valence_spin_splitting_meV": 20, "valence_spin_splitting_coefficient_α_eV_Å": 0.14, "conduction_spin_splitting_meV": 0, "conduction_spin_splitting_coefficient_α_eV_Å": "under 0.05"}, "ground_state": {"method": "r²SCAN", "program": "dft", "energy_above_hull_meV_per_atom": 0, "magnetic_order": "none"}, "notes_on_the_results": {"notes": ["Without the coupling, the valence edge at the zone-boundary point k = (0, 0, 1) has three levels within 88 meV. With it, the second pair of levels there lies 80 meV lower than the first, and the third 109 meV lower. The closest fit to one threefold level has a split-off energy of 39 meV. That doesn't count as a value, since unrelated levels can fit so small an energy by chance.", "Without the coupling, the conduction edge isn't a threefold level that lies clear of the other bands, so it gets no split-off energy.", "Spins at the valence edge: the band's two branches lie 20 meV apart. The edge lies 0.083 Å⁻¹ from the zone-boundary point k = (0, 0, 1), where time reversal makes them meet, and 3.9 meV higher than the band there. Near that point they part by 2αk, with a linear coefficient α of 0.14 eV Å across [0 0 1] and next to nothing along it. The spins turn the opposite way to k as k goes round the point, in Dresselhaus's pattern. Their component along any one axis makes up at most 50% of their squared length, with each direction of k weighted by its splitting squared. Rashba's pattern makes up 0% of the spins' squared length, with the same weights.", "Spins at the conduction edge: the band's two branches lie within 1 meV of each other. Near the zone-boundary point k = (0, 0, 1) they have no splitting that is linear in k, or one with a coefficient under 0.05 eV Å."]}, "run_times": {"this_property": ["r²SCAN+SOC single point with band energies (8 atoms, 75 k-points, with a search for the band edges over many further k-points): 7 s on 16 vCPUs (AMD EPYC)."]}}